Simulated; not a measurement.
{"film": "amorphous In–Nb oxide (In:Nb = 5:1)", "defect": "an oxygen vacancy", "series": "Oxygen vacancies in amorphous In–Nb oxide (In:Nb = 5:1), from site to site", "method": "Plane-wave PAW DFT in our DFT code, at the one k-point (¼, ¼, ¼) and at the film's own fixed lattice. r²SCAN found the structures, with the middle of a smooth cutoff at 330 eV in the searches and then at 540 eV. HSE06, DD-PBE0 and HISS are single points at those structures, at 510 eV. DD-PBE0 has 1/ε∞ = 0.242 of exact exchange, by the film's calculated ε∞, and HISS is a double range-separated hybrid. An even number of electrons was relaxed without spin, and then tested for a lower magnetic state in r²SCAN, but in the hybrids' single points only at saddles with a narrow gap, and where Nb has about a fifth or more of r²SCAN's highest filled level. \"HSE06, relaxed\" is no single point, but has each structure converged again in HSE06. At each charge DFT relaxed starting structures about the site, and for a full shell that stayed there a learned potential proposed more. The lowest form at the site was taken, which needn't be the lowest in the cell. Where hops were searched, it then settled, step by step, into any lower minimum that it reaches with its electrons kept, either over less than 0.2 eV or, if that minimum is no hop away, by a way no higher than its lowest hop. Values are for the settled form unless they say otherwise. No search was made for single electrons on one or two Nb ions, which r²SCAN may not hold. A vacancy lies at that O site of the perfect film which is left over when all O are matched to those by the least movement, so it can move while trapped electrons stay on some of the same metals. An ionised one often settles at another site, and its main level then includes that move. Annealing, which wasn't done, would let an ionised one find lower sites and the glass close up further about it, and so raise its levels. Where no other start held two electrons, some moved metals or an O by 1 to 3 Å to make room for them, and how fast such a form arises is unknown. A formation energy has the Fermi level at the conduction edge, counts O from ½O₂ and H from ½H₂ at rest, and has Kumagai and Oba's correction for a charge's images. A level (q/q′) is the Fermi level at which those charges tie. Levels are counted from the same method's conduction edge in the perfect cell, with its atoms at rest, so a negative one is in the gap and a positive one in the band. That edge is at Γ, from a 2×2×2 mesh. Electrons that spread over more than a quarter of the atoms are the band's, and give no value. Atoms' shares and charges, lengths and harmonic wavenumbers are r²SCAN's. A free energy adds the ideal gas and three modes for each atom that comes or goes, and no other change in the film's vibrations or edges. To see whether the glass itself had relaxed, each full shell's form was undone, with any missing O put back in the best of up to 25 holes. A form one hop away wasn't, and may include such a gain. It's the end of one of the lowest few hops, and others may end lower. A metal counts as bonded to O and to H within 2.65 and 2.45 Å for In and 2.65 and 2.35 Å for Nb. A bond to O is broken or made if it passes that by 0.15 Å on both sides. Coordinates are in Å from the O, the vacant site, the H or the middle of two H.", "film's_making": "The film is modelled by 6 cubic and periodic cells of 160 atoms, with no surface and no hydrogen of their own. They're fully oxidised (In at +3, Nb at +5), so no cation dopes them, and they have no carriers. A learned potential cooled each from a melt, at 30 K/ps from 1,900 to 700 K, at no pressure. Its cations began mixed at random, and cells so small can't show whether they would separate. r²SCAN relaxed the cells to zero pressure, though a cube keeps a shear stress, mostly of 1 to 2 GPa, and aged them: it put a vacancy (neutral, and +2) or a proton at each O, or a hydride beside each metal atom, relaxed, undid that and relaxed again, and kept forms that were over 0.04 eV lower with no O–O or metal–metal bond. A wider search can still find lower ones. A sputtered or ALD film isn't made so, and its structure may differ.", "known_errors": "A random sample of defects was repeated, across some tens of amorphous oxides of In or Sn with various other cations. At the same structures, 34 r²SCAN levels differed in VASP by 0.03 eV, and 70 formation energies by 0.05 (root mean squares; 2 and 4% of the gap). From each method's conduction edge, 136 levels lay on average 0.53 eV higher in r²SCAN than in the RPA with G₀W₀'s edge, and 0.38 higher in HSE06 (20 and 14% of G₀W₀'s gap). DD-PBE0's and HISS's differed from the RPA's by 2 and 4% of it (root mean squares), though their gaps are 19 and 23% wider. None of those was a one-electron level, or that of a hydroxyl's own search. The following tests are of the same methods in amorphous In–Ga–Zn oxides, and not in this film. At 34 sites r²SCAN's search was repeated with twice the effort and another seed. Of their 60 forms, 49 kept their energy within 0.05 eV. Seven came out lower, by up to 0.4 eV (about 30% of r²SCAN's gap), and four higher, by up to 0.75. Forms in five compositions were relaxed again in cells eight times as large, in r²SCAN at the lower cutoff and with no new search. Some bare vacancies then gave their electrons to the band, and fell by 0.4 to 1.5 eV (30% of r²SCAN's gap or more), so the small cell can hold forms that a film wouldn't. They were all three neutral ones whose filled level lay within 0.3 eV of the conduction edge, three of 13 from there to 0.7, and seven of nine at +1 within 0.6, but none of 13 deeper forms. With electrons kept at the defect, 39 levels moved by 0.05 eV (root mean square; 4% of that gap), and 81 formation energies by 0.06, but 20 others, in which more than five atoms move over 0.5 Å, by 0.18 (15%). Where the ionised vacancy barely stays at its site, how far it settles depends on the search. ", "lab_check": "Nothing that this method gives for defects in this film has been checked against measurements. Against six measured amorphous oxides with Sn or Mg, HSE06's gaps were on average 31% too narrow, and HISS's and DD-PBE0's 12 and 15% off (root mean squares). What follows is of the same method in oxides of In, Ga and Zn alone. We found no measured thermodynamic level or formation energy of this defect in an amorphous film, so those and their trends with composition are unchecked. In crystalline ZnO, each method makes the vacancy deep, with no stable +1 charge, as is observed. Its filled level's depth there was 32% (1.0 eV) less than its absorption peak's energy in HSE06, which misses our bar of 0.8 eV, and 9 to 11% less in DD-PBE0 and HISS. With no bar set, 53 neutral vacancies' filled levels in amorphous InGaZnO₄ were compared with the mean optical depths of states in two sorts of transistor, which were put down to vacancies only by comparison with DFT. On average HSE06's were 17 and 31% too shallow, DD-PBE0's 36 and 13% too deep, and HISS's within 15%. HSE06's gap of amorphous InGaZnO₄ is 21% under measured ones, and DD-PBE0's and HISS's are 8 to 9% over.", "cell": {"atoms": "In50 Nb10 O100", "side_Å": 12.84, "film's_density_g/cm³": 6.45}, "site": "cell 2, site 125 (In4), an O that was chosen at random, apart from its cell's others", "that_O_in_the_perfect_film": {"its_metals_(and_how_many_O_each_has)": "In at 2.16 Å (5 O), In at 2.23 Å (6 O), In at 2.24 Å (6 O), In at 2.34 Å (6 O)", "Bader_charge_e": -1.28, "electron's_potential_energy_over_the_mean_at_O_eV": -0.08, "atoms_within_3.5_Å_xyz": "O 0.00 0.00 0.00; In -1.37 -1.22 -1.13; In -0.20 0.43 2.18; In 1.09 1.84 -0.66; In 2.04 -1.14 0.02; O 1.51 -1.07 -2.03; O 0.80 2.19 1.55; O 1.70 -0.80 2.13; O 2.90 0.86 -0.02; O -2.75 -1.66 0.39; O -2.94 0.40 -1.56; O -0.37 -3.11 -1.27; O -0.51 -1.60 3.05"}, "cell's_gap_eV": {"r²SCAN": 1.8, "HSE06": 2.79, "DD-PBE0": 3.42, "HISS": 3.69, "HSE06, relaxed": 2.84}, "calculated_static_permittivity_in_the_correction": 19.2, "charges": [{"charge": "+2", "starting_structures": "27, of which 5 went to another place or bonding", "has_settled_at_another_O_site": {"its_metals_(and_how_many_O_each_has)": "In at 2.15 Å (5 O), In at 2.20 Å (6 O), In at 2.24 Å (6 O), In at 2.27 Å (6 O)", "Bader_charge_e": -1.31, "electron's_potential_energy_over_the_mean_at_O_eV": 0.39}, "from_the_chosen_site_Å": 4.33, "film's_change": {"furthest_move": "O by 2.67 Å", "move_over_0.5_Å": "5 O and 1 In", "bonds_broken": "6 In–O and 1 Nb–O", "bonds_made": "5 In–O"}, "atoms_within_3.5_Å_xyz": "O -0.97 -0.51 0.97; In -1.69 1.32 -0.20; O 0.18 1.24 -1.81; In 0.95 -1.09 1.71; In -1.25 -1.87 -0.67; In 1.76 1.56 -0.53; O -0.09 2.55 0.59; O 2.00 0.94 1.44; O 0.58 -2.68 0.09; O 2.40 -0.41 -1.41; O -2.58 -0.40 -1.42; O -0.49 -1.75 -2.67; In 0.94 -0.20 -3.10; O 0.23 0.24 3.35; In 0.63 2.17 2.54; O -2.66 1.56 1.64", "formation_energy_eV": {"r²SCAN": 2.96, "HSE06": 3.11, "DD-PBE0": 3.7, "HISS": 4.23, "HSE06, relaxed": 3.14}, "of_which_the_images'_correction_in_r²SCAN_eV": 0.23, "formation_energy_at_the_chosen_site,_before_it_settles_eV": {"r²SCAN": 4.2, "HSE06": 4.26, "DD-PBE0": 4.86, "HISS": 5.24, "HSE06, relaxed": 4.28}}, {"charge": "+1", "starting_structures": "5, of which 4 gave electrons to the conduction band", "trapped_electrons": {"of_the_highest_filled_level": "In with 5 O has 20% (and gains 0.32 e), In with 5 O has 10% (and gains 0.17 e)", "closest_of_those_metals": "In–In at 4.04 Å, against 3.96 in the perfect film"}, "film's_change": {"furthest_move": "O by 0.73 Å", "move_over_0.5_Å": "1 O", "bonds_broken": "1 In–O", "bonds_made": "1 In–O"}, "trapped_electrons'_Kohn–Sham_level_eV": {"r²SCAN": -0.52, "HSE06": -0.88, "DD-PBE0": -1.48, "HISS": -1.24, "HSE06, relaxed": -0.99}, "formation_energy_eV": {"r²SCAN": 4.4, "HSE06": 4.35, "DD-PBE0": 4.66, "HISS": 5.14, "HSE06, relaxed": 4.36}, "of_which_the_images'_correction_in_r²SCAN_eV": 0.09}, {"charge": "0", "starting_structures": "35", "trapped_electrons": {"of_the_highest_filled_level": "In with 4 O has 22% (and gains 0.61 e), In with 5 O has 14% (and gains 0.39 e)", "closest_of_those_metals": "In–In at 3.50 Å, against 3.96 in the perfect film"}, "film's_change": {"furthest_move": "In by 0.66 Å", "move_over_0.5_Å": "1 In and 1 O", "bonds_broken": "1 In–O and 1 Nb–O", "bonds_made": "1 In–O"}, "atoms_within_3.5_Å_xyz": "In -1.19 -1.01 -1.16; In 0.98 1.71 -0.71; In -0.13 0.39 2.46; In 2.24 -1.22 0.03; O 0.73 2.07 1.51; O 1.48 -1.12 -1.94; O 1.62 -0.87 2.04; O 2.86 0.83 -0.05; O -2.67 -1.65 0.24; O -2.99 0.50 -1.57; O -0.53 -3.12 -1.40", "trapped_electrons'_Kohn–Sham_level_eV": {"r²SCAN": -0.67, "HSE06": -1.09, "DD-PBE0": -1.7, "HISS": -1.46, "HSE06, relaxed": -1.21}, "formation_energy_eV": {"r²SCAN": 4.16, "HSE06": 3.87, "DD-PBE0": 3.88, "HISS": 4.33, "HSE06, relaxed": 3.86}, "a_lower_form_one_hop_away": {"hop": "the vacancy moves", "barrier_in_r²SCAN_eV": 1.89, "formation_energy_eV": {"r²SCAN": 3.6, "HSE06": 3.33, "DD-PBE0": 3.33, "HISS": 3.8}}}], "level_(+2/0)_from_the_conduction_edge_eV": {"r²SCAN": 0.6, "HSE06": 0.38, "DD-PBE0": 0.09, "HISS": 0.05, "HSE06, relaxed": 0.36}, "that_level_with_the_lower_forms_one_hop_away_eV": {"r²SCAN": 0.32, "HSE06": 0.11, "DD-PBE0": -0.18, "HISS": -0.21}, "stable_charge_at_the_conduction_edge,_before_any_hop": {"r²SCAN": "+2", "HSE06": "+2", "DD-PBE0": "+2", "HISS": "+2", "HSE06, relaxed": "+2"}, "those_methods_agree_on_it": true, "levels_with_every_charge_at_the_chosen_site_eV": {"(+2/0)": {"r²SCAN": -0.02, "HSE06": -0.19, "DD-PBE0": -0.49, "HISS": -0.45, "HSE06, relaxed": -0.21}, "(+2/+1)": {"r²SCAN": 0.2, "HSE06": 0.09, "DD-PBE0": -0.2, "HISS": -0.1, "HSE06, relaxed": 0.08}, "(+1/0)": {"r²SCAN": -0.25, "HSE06": -0.48, "DD-PBE0": -0.78, "HISS": -0.81, "HSE06, relaxed": -0.51}}, "correlation_energy_U_there,_the_second_electron's_level_less_the_first's_eV": {"r²SCAN": -0.45, "HSE06": -0.57, "DD-PBE0": -0.58, "HISS": -0.71, "HSE06, relaxed": -0.58}, "repeats": [{"method": "Exact exchange with RPA correlation in our DFT code, on r²SCAN's orbitals, with a screening cutoff of 200 eV and at the same k-point and structures. The program warns of so coarse a mesh, but in one InGaZnO₄ cell a 2×2×2 one moved a level and two barriers by under 0.01 eV (about 1% of a barrier). The gap and the edge are G₀W₀'s, on r²SCAN, with a 2×2×2 mesh and a screening cutoff of 100 eV, and the images' correction is r²SCAN's.", "cell's_gap_eV": 2.96, "level_(+2/0)_from_the_conduction_edge_eV": 0.07}], "notes": ["At charge +1, in r²SCAN, the highest filled level lies over the conduction edge or within 0.6 eV of it, so in a larger cell the band may take its electrons.", "In DD-PBE0 and HISS, the other charge is the stable one after that hop."], "note_on_the_runs": "A run of rough relaxations has up to four, with the time of all and the steps of the longest.", "run_times": ["rough r²SCAN relaxations of a search, in our DFT code, 32 runs (159 to 160 atoms): 90 to 1,181 s each on 4 vCPUs (AMD EPYC, Intel Xeon).", "relaxations with a learned potential, and not DFT, 2 runs (159 atoms): 8 to 13 s each on one shared H100.", "r²SCAN relaxation and single point, in our DFT code, 7 runs (159 to 160 atoms): 213 to 584 s each on 8 vCPUs (AMD EPYC, Intel Xeon).", "single points in HSE06, DD-PBE0, HISS, with the search for lower states, in our DFT code, 4 runs (159 atoms): 44 to 102 s each on one H100.", "HSE06 relaxation and single point, in our DFT code, 4 runs (159 atoms): 24 to 41 s each on one H100.", "the molecule O₂ in each method, in our DFT code (2 atoms): 290 s on 8 vCPUs (AMD EPYC).", "r²SCAN force constants by finite differences, in our DFT code (160 atoms): 184 s on 8 vCPUs (AMD EPYC).", "single point with r²SCAN, then GW, in our DFT code (160 atoms): 41 s on one H100.", "single point with r²SCAN, then the RPA, in our DFT code, 2 runs (159 atoms): 88 to 94 s each on one H100.", "single points in HSE06, DD-PBE0, HISS, with the search for lower states, in our DFT code (160 atoms): 999 s on 16 vCPUs (Intel Xeon).", "HSE06 relaxation and single point, in our DFT code (160 atoms): 510 s on 16 vCPUs (AMD EPYC).", "single points in r²SCAN, HSE06, DD-PBE0, HISS, with the search for lower states, in our DFT code (160 atoms): 2,456 s on 32 vCPUs (AMD EPYC).", "single points in HSE06, with the search for lower states, in our DFT code (160 atoms): 43 s on one H100."]}